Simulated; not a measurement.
{"formula": "Cr5GeB2", "space_group": "I4/mcm", "property": "magnetic moments under pressure", "method": {"name": "r²SCAN, from cells of slightly less and more volume with the shape and atoms relaxed, at 0 K", "program": "dft", "known_error": "In our tests of r²SCAN on three strongly magnetic metals, the net moment's fall with pressure was within 12% of the measured one in two of them, but three times too small in YFe₂, and in 29 crystals whose d ln m/d ln V was 1 or more, another meta-GGA found no magnetic order in half, and typically differed by a factor of two in the rest."}, "notes": ["r²SCAN can give V, Cr or Mn moments that are too large, or that the real metal lacks, and may then make it far too soft. In one test, on ten metals in which a third or more of the atoms were of those elements and had at least 1 μB, three bulk moduli were 24 to 43% below the measured ones, and the rest within 18%.", "The remaining notes are on the crystal's structure and ground state.", "r²SCAN puts the magnetic metals Cr, Fe and Co too low in energy beside many of their compounds, so one that has been made can seem unstable, most of all where that element is among its competing phases.", "r²SCAN can give a metal moments that are too large, or that the real one lacks, and can choose the wrong order."], "values": {"log_moment_slope_with_log_volume": 2.35, "hydrostatic_bulk_modulus_GPa": 149}, "structure": {"cell": {"a": 5.741, "c": 10.626}, "sites": [["Cr", "4c", 0, 0, 0], ["Cr", "16l", 0.1686, 0.6686, 0.1324], ["Ge", "4a", 0, 0, 0.25], ["B", "8h", 0.3821, 0.8821, 0]], "relaxed_in": "r²SCAN", "starting_structure": "a calculated one, made by putting other elements into a structure from the Materials Project or the Crystallography Open Database and relaxing it with the learned potential PET-OMat"}, "ground_state": {"method": "r²SCAN", "program": "dft", "energy_above_hull_meV_per_atom": 39, "magnetic_order": "antiferromagnetic"}, "notes_on_the_results": {"notes": ["With 2% less and more volume (steps of 0.02 in ln V), and the shape and atoms relaxed, in the same magnetic order, the pressure changes by +3.17 and −2.80 GPa, which is a bulk modulus of 149 GPa. Each 1% of volume changes a by 0.28% and c by 0.44%.", "The integral of the spin density's size, which is 1.36 μB per atom, changes by −4.71% when squeezed and by +4.71% when stretched, so d ln m/d ln V is 2.35."]}, "run_times": {"this_property": ["r²SCAN relaxation in a fixed cell, 5 runs (32 atoms, 294 k-points, spin-polarised): from 41 s (1 step) to 86 s (3 steps) on 16 vCPUs, summing to 5.3 min."]}}